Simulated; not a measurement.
{"formula": "Ce2MnO2S2", "space_group": "C2/m", "property": "effective masses", "method": {"name": "r²SCAN without spin–orbit coupling or phonons, as the bare bands' conductivity masses, averaged over each edge's carriers at 300 K", "program": "The DFT code and BoltzTraP2 26.3.1", "known_error": "We have no test on magnets or on bands as narrow as its holes', whose masses depend strongly on the functional, and whose real carriers often hop as small polarons."}, "notes": ["A carrier's mass is the harmonic mean over directions.", "The distance to the next band is the least at one k-point, among the states within 0.1 eV of the edge.", "The masses are averaged over magnetic domains.", "The moments are held in their order, which a real crystal may have lost at 300 K. Another order, even of nearly the same energy, can halve or double a heavy mass.", "Values are capped at 50 mₑ. A heavier mass is only rough, and the interpolation's noise can make it far too light.", "The remaining notes are on the crystal's structure and ground state.", "r²SCAN leaves the 4f electron of trivalent Ce at the Fermi level, which can make an insulator a metal. A partly filled 4f shell has several states in r²SCAN, and a calculation can end in one that is up to 0.1 eV per atom above the lowest.", "Beside the open 4f shell of trivalent Ce, Eu or Yb, the gap in r²SCAN usually opens at the 4f levels, and was 4 to 8 times too narrow in our tests on five oxides.", "r²SCAN can choose the wrong magnetic order, or give one to a crystal that really has none."], "caution": "Some of these results are doubtful; see the notes after them.", "values": {"electron_mass_mₑ": 1.5, "electron_masses_by_direction_mₑ": {"along b": 0.96, "at 14° from the normal to the bc plane": 2.0, "at 14° from c": 2.4}, "electron_density_of_states_mass_mₑ": 1.5, "effective_density_of_conduction_states_at_300_K_per_cm3": 4.5e+19, "distance_to_the_next_conduction_band_of_its_spin_eV": 0.21, "hole_mass_mₑ": 36, "hole_masses_by_direction_mₑ": {"at 19° from [101]": 20, "along b": "over 50", "at 13° from [10−1]": "over 50"}, "hole_density_of_states_mass_mₑ": 16, "effective_density_of_valence_states_at_300_K_per_cm3": 1.6e+21, "distance_to_the_next_valence_band_of_its_spin_eV": 0.03}, "structure": {"cell": {"a": 11.434, "b": 3.862, "c": 6.88, "beta": 121.89}, "sites": [["Ce", "4i", 0.1903, 0, 0.7293], ["Mn", "2a", 0, 0, 0], ["O", "4i", 0.1968, 0, 0.0829], ["S", "4i", 0.4385, 0, 0.6808]], "relaxed_in": "r²SCAN", "starting_structure": "a calculated one from the Alexandria database"}, "ground_state": {"method": "r²SCAN", "program": "dft", "energy_above_hull_meV_per_atom": 55, "magnetic_order": "antiferromagnetic"}, "notes_on_the_results": {"notes": ["Holes: 20.0 mₑ at 19° from [101], 58 along b and 67 at 13° from [10−1], with a harmonic mean of 36.5. Their density-of-states mass, with all bands and valleys, is 15.8 mₑ. At the edge's own wavevector, the next band of its spin lies 0.12 eV lower. Among the states within 0.1 eV of the edge, that vertical distance falls to about 0.03 eV.", "The gap of these bands, 0.55 eV, is well under HSE06's, 2.70, but HSE06 can overstate the gaps of such compounds, so either may be the nearer.", "The real crystal may be a metal, without these band edges.", "The conduction band may be cerium's 4f, which r²SCAN misplaces.", "The magnetic cell is twice as large as the crystal's primitive cell. That folds the bands, so the next band can be the same one, brought from another wavevector."]}, "run_times": {"this_property": ["r²SCAN single point with band energies, 5 runs (14 atoms, 180 k-points, spin-polarised): from 19 s (bands at 106 k-points) to 1.8 min (bands at 320 k-points) on 16 vCPUs, summing to 5.2 min.", "BoltzTraP2, band interpolation and Boltzmann transport (14 atoms, 16 bands, 562 irreducible k-points): 11 s on 4 vCPUs (AMD EPYC).", "Together these used 84 vCPU-minutes."]}}